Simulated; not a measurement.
{"material": "amorphous SiO₂/largely crystalline HfO₂ with an oxide layer of 50% Gd and 50% Ge", "family": "dipole layers between amorphous silica and largely crystalline hafnia", "design": {"dopant": "Ge", "codopant": "Gd", "share": 50}, "added_cations_1e14_per_cm2": {"Gd": 3.63, "Ge": 3.63}, "method": "Learned potentials made this structure. NEP89 quenched the two films, and PET-MAD relaxed them, and then, with every mass set to 25 u, melted the middle of the stack at 5000 K, held it at 3200 K for 4.5 ps, cooled it to 1400 K in 9 ps and then to 100 K, and relaxed it. r²SCAN in VASP at 420 eV (PAW, Γ point, dipole correction) then relaxed it for up to 12 steps, towards 0.12 eV/Å. Atoms tagged 0 stayed where the potentials put them, and those tagged 2 moved as one body. A threshold shift is the vacuum step of a blank, which is the same stack with a layer of HfO₂, less this stack's. The learned potential is poor for open 4f shells, so it melted Y in place of Gd, and only the DFT relaxation tells the two apart. There Gd is trivalent, with its 4f electrons held in the core, so their levels are left out of the gap. Our DFT code has no PAW file of Eu, Gd or Yb with 4f in the core, so VASP calculated these cells. The undoped ones are our DFT code's.", "check_against_measurements": "This method missed its check: for six elements, differences between mean shifts were 0.32 V off, where 0.25 was allowed and predicting no change gives 0.44. That supports a large change's direction, and not its size. The other quantities are unchecked. Measured with Gd alone, in other stacks: about −0.35 V from a cap of unknown dose, though +0.11 V without the gate's silicon overlayer (Caraveo-Frescas et al., Applied Physics Letters, 2012). No measured shift was compared for Ge.", "limits": "There is no silicon channel, gate metal or fixed charge, and the layer was put at the interface by hand. The potentials have no explicit long-range electrostatics. PET-MAD's energies favour large dipoles more than r²SCAN's do, so it probably exaggerates differences between layers. The slab's free faces can set its gap. The melt's height is fixed by an assumed volume for each oxide, which the added thickness mostly repeats.", "note": "This is one small glass. Its step scatters from glass to glass by 0.6 to 1.2 V, depending on the layer, so only the mean of many is a prediction. A state's shares are of its weight inside VASP's PAW spheres, and another division would give other shares.", "zero_of_the_shifts": "The blank only adds HfO₂ to HfO₂, which should shift nothing, yet its vacuum step lies 0.26 ± 0.05 V from that of the stack with no layer, for an unknown cause. So the zero of these shifts is unsure by about that much, and those from the blank were mostly more negative than the measured ones.", "threshold_shift_of_all_cells_V": {"mean": -0.28, "standard_error": 0.069, "cells": 125, "mean_from_the_stack_with_no_layer": -0.024}, "r2SCAN": {"vacuum_step_hafnia_less_silica_eV": -1.708, "slab_gap_eV": 4.045, "highest_filled_state_shares": {"Si": 0.0, "O": 0.93, "Hf": 0.05, "Ge": 0.0, "Gd": 0.02}, "lowest_empty_state_shares": {"Si": 0.0, "O": 0.14, "Hf": 0.86, "Ge": 0.0, "Gd": 0.0}, "threshold_shift_V": 1.087, "largest_force_left_eV_per_angstrom": 0.196, "dopants": {"Gd": {"effective_coordination_number": 5.62, "oxygen_bond_angstrom": 2.298, "share_of_its_oxygens_on_Si": 0.56, "share_of_its_oxygens_on_Hf": 0.5}, "Ge": {"effective_coordination_number": 3.96, "oxygen_bond_angstrom": 1.762, "share_of_its_oxygens_on_Si": 0.5, "share_of_its_oxygens_on_Hf": 0.29}}, "Si_O_Si_bridges": 41, "oxygens_on_one_Si": 15, "O_O_bonds": 0}, "structure_from_the_learned_potentials": {"cell_angstrom": [10.5, 10.5, 30.0], "elements": "Si O O Si Si O O O O Si O O O Si O Si O Si O O O O Si O Si Si Si Si O O Si O O O Si Si Si Si O O O O Si O O O Si O O O O O O O O Si O O O O O O O O O Si O Si O Si O Si O O O Hf O O Hf O Hf Hf Hf O O Hf Hf O Hf O O O Hf O Hf O O O O O Hf Hf O O Hf O Hf O O O O O O Hf Hf O O Hf O O O O O Hf O Hf O O O Hf O Hf O O O Hf Hf O O Hf O O O O O Ge O O Gd O O O O Gd Ge Ge Ge O O O Gd O O O O Gd", "tags": "0111101011101010110111000111001100110100100001010011111111011110001000012122112121212112222112111121222122111121111221221211222222122112121121211111111111111111111111", "positions_angstrom": [[6.169, 8.598, 8.83], [7.973, 10.144, 12.425], [9.899, 3.174, 10.042], [9.301, 10.138, 11.454], [4.568, 7.508, 17.093], [3.147, 6.063, 7.07], [2.287, 4.82, 11.35], [7.966, 6.501, 6.327], [5.495, 8.343, 10.284], [8.785, 10.467, 15.713], [2.065, 6.229, 20.8], [3.481, 0.656, 8.49], [6.242, 4.764, 13.252], [1.668, 5.991, 7.76], [7.672, 1.032, 15.05], [1.436, 3.488, 6.461], [0.068, 0.136, 12.332], [0.712, 10.297, 13.797], [7.749, 8.847, 9.021], [8.294, 3.896, 14.49], [4.869, 1.227, 10.522], [1.832, 7.299, 11.839], [9.06, 3.06, 6.807], [9.16, 4.525, 7.451], [2.323, 1.757, 8.678], [9.931, 4.2, 11.275], [4.938, 4.842, 12.284], [1.525, 6.124, 10.772], [2.502, 4.258, 5.448], [5.231, 5.897, 5.67], [8.619, 7.73, 9.83], [8.44, 4.268, 11.896], [0.892, 1.212, 9.199], [1.892, 6.64, 9.24], [6.112, 7.368, 11.424], [7.493, 3.749, 13.097], [6.396, 6.218, 6.814], [2.002, 7.59, 13.429], [6.425, 4.864, 7.751], [9.197, 1.808, 7.84], [8.79, 0.484, 17.258], [5.918, 7.503, 7.67], [6.14, 3.351, 7.174], [2.119, 2.193, 7.125], [5.834, 2.175, 8.244], [3.003, 2.87, 9.62], [3.899, 4.96, 6.098], [6.223, 7.908, 12.961], [10.445, 3.09, 5.867], [4.702, 3.563, 6.425], [8.293, 8.979, 15.518], [2.892, 2.444, 12.161], [10.433, 5.684, 10.815], [0.392, 3.774, 12.538], [5.002, 6.208, 11.462], [3.93, 2.516, 10.914], [5.003, 3.683, 11.183], [9.038, 0.696, 10.254], [7.493, 2.953, 6.292], [1.657, 6.354, 14.436], [7.584, 6.942, 10.845], [9.573, 8.653, 10.797], [2.153, 0.495, 13.987], [9.209, 6.753, 8.658], [0.376, 6.528, 6.84], [5.028, 0.92, 8.909], [0.887, 8.695, 13.813], [9.854, 1.72, 9.323], [5.696, 10.062, 8.409], [9.309, 6.097, 7.21], [1.32, 4.409, 7.821], [2.187, 3.822, 12.752], [7.392, 10.136, 22.734], [7.348, 3.203, 18.796], [2.138, 2.4, 24.5], [5.642, 3.772, 23.024], [9.02, 3.561, 20.924], [2.988, 0.698, 19.461], [3.894, 6.355, 24.127], [9.404, 6.48, 20.176], [2.142, 3.77, 23.027], [3.812, 7.629, 20.409], [9.141, 9.022, 23.027], [4.092, 5.898, 19.423], [5.645, 5.21, 24.551], [7.198, 2.135, 20.506], [0.61, 7.6, 20.32], [7.391, 7.61, 22.543], [0.394, 6.357, 24.127], [0.389, 7.609, 22.543], [9.142, 7.651, 24.5], [8.044, 8.5, 18.564], [2.434, 10.092, 17.881], [5.644, 10.46, 24.55], [2.275, 4.86, 19.276], [1.345, 8.91, 16.611], [0.597, 9.255, 19.021], [9.153, 8.899, 20.879], [2.139, 7.65, 24.502], [3.828, 8.442, 18.293], [2.141, 9.021, 23.028], [7.394, 6.356, 24.126], [3.887, 7.609, 22.544], [5.66, 8.386, 20.806], [0.392, 1.107, 24.125], [0.392, 10.134, 22.737], [0.18, 2.459, 20.411], [5.673, 3.538, 20.887], [2.257, 8.795, 20.912], [1.944, 1.352, 16.645], [0.388, 2.358, 22.541], [5.836, 6.721, 17.737], [5.646, 4.134, 16.776], [8.813, 4.843, 19.231], [7.538, 7.633, 20.366], [9.142, 10.46, 24.55], [3.886, 2.358, 22.541], [5.633, 4.728, 18.696], [0.394, 4.886, 22.737], [2.143, 10.459, 24.551], [2.094, 3.316, 20.806], [5.639, 2.401, 24.496], [0.236, 4.046, 19.135], [1.284, 7.035, 16.509], [2.145, 5.208, 24.552], [3.892, 1.107, 24.125], [9.139, 2.401, 24.496], [3.892, 4.885, 22.737], [5.64, 7.651, 24.498], [9.142, 3.772, 23.025], [0.483, 1.522, 18.643], [7.393, 1.108, 24.123], [3.891, 10.134, 22.737], [9.006, 1.078, 20.296], [1.853, 3.614, 14.382], [5.642, 9.022, 23.026], [4.008, 2.091, 20.367], [7.388, 2.361, 22.54], [5.694, 0.971, 20.249], [9.334, 10.074, 18.992], [9.143, 5.21, 24.55], [7.03, 5.747, 19.881], [7.393, 4.887, 22.735], [1.942, 4.102, 17.188], [4.275, 2.275, 15.133], [5.111, 8.659, 14.098], [5.452, 8.091, 15.752], [3.496, 8.191, 13.69], [7.842, 7.244, 16.65], [3.932, 3.48, 18.914], [5.433, 10.37, 13.799], [1.227, 6.576, 18.495], [9.972, 3.1, 16.391], [3.674, 4.285, 15.578], [3.175, 0.999, 15.315], [0.882, 2.64, 17.281], [6.973, 0.65, 13.453], [10.175, 0.291, 14.938], [3.758, 10.205, 16.334], [9.962, 6.444, 15.987], [10.418, 4.593, 14.763], [8.187, 5.143, 17.396], [3.413, 6.512, 16.519], [6.915, 2.254, 12.792], [3.697, 4.687, 13.313], [7.62, 3.112, 16.489]]}, "structure_after_r2SCAN": {"cell_angstrom": [10.5, 10.5, 30.0], "elements": "Si O O Si Si O O O O Si O O O Si O Si O Si O O O O Si O Si Si Si Si O O Si O O O Si Si Si Si O O O O Si O O O Si O O O O O O O O Si O O O O O O O O O Si O Si O Si O Si O O O Hf O O Hf O Hf Hf Hf O O Hf Hf O Hf O O O Hf O Hf O O O O O Hf Hf O O Hf O Hf O O O O O O Hf Hf O O Hf O O O O O Hf O Hf O O O Hf O Hf O O O Hf Hf O O Hf O O O O O Ge O O Gd O O O O Gd Ge Ge Ge O O O Gd O O O O Gd", "tags": "0111101011101010110111000111001100110100100001010011111111011110001000012122112121212112222112111121222122111121111221221211222222122112121121211111111111111111111111", "positions_angstrom": [[6.169, 8.598, 8.83], [8.124, 10.049, 12.42], [9.919, 3.178, 10.029], [9.419, 10.106, 11.415], [4.872, 7.294, 17.01], [3.147, 6.063, 7.07], [2.364, 4.804, 11.334], [7.966, 6.501, 6.327], [5.534, 8.313, 10.297], [9.036, 10.309, 15.635], [2.43, 5.982, 20.688], [3.481, 0.656, 8.49], [6.316, 4.627, 13.28], [1.668, 5.991, 7.76], [7.859, 0.849, 15.031], [1.436, 3.488, 6.461], [0.218, 0.1, 12.249], [0.898, 10.242, 13.692], [7.749, 8.847, 9.021], [8.434, 3.796, 14.492], [4.902, 1.184, 10.521], [1.976, 7.292, 11.796], [9.06, 3.06, 6.807], [9.16, 4.525, 7.451], [2.323, 1.757, 8.678], [10.01, 4.183, 11.276], [5.055, 4.774, 12.255], [1.599, 6.11, 10.767], [2.502, 4.258, 5.448], [5.231, 5.897, 5.67], [8.657, 7.747, 9.807], [8.531, 4.258, 11.926], [0.892, 1.212, 9.199], [1.892, 6.64, 9.24], [6.2, 7.344, 11.415], [7.612, 3.667, 13.11], [6.396, 6.218, 6.814], [2.153, 7.546, 13.384], [6.425, 4.864, 7.751], [9.197, 1.808, 7.84], [9.076, 0.286, 17.196], [5.918, 7.503, 7.67], [6.14, 3.351, 7.174], [2.119, 2.193, 7.125], [5.834, 2.175, 8.244], [3.05, 2.865, 9.6], [3.899, 4.96, 6.098], [6.362, 7.844, 12.953], [10.445, 3.09, 5.867], [4.702, 3.563, 6.425], [8.582, 8.82, 15.422], [2.966, 2.406, 12.125], [10.509, 5.671, 10.842], [0.499, 3.717, 12.51], [5.135, 6.149, 11.467], [3.99, 2.49, 10.884], [5.095, 3.634, 11.135], [9.064, 0.691, 10.266], [7.493, 2.953, 6.292], [1.819, 6.29, 14.364], [7.668, 6.94, 10.838], [9.677, 8.646, 10.716], [2.367, 0.39, 13.848], [9.209, 6.753, 8.658], [0.376, 6.528, 6.84], [5.028, 0.92, 8.909], [1.026, 8.642, 13.746], [9.854, 1.72, 9.323], [5.696, 10.062, 8.409], [9.309, 6.097, 7.21], [1.32, 4.409, 7.821], [2.284, 3.786, 12.719], [7.783, 9.835, 22.59], [7.712, 2.989, 18.718], [2.529, 2.1, 24.356], [6.033, 3.471, 22.88], [9.401, 3.293, 20.797], [3.339, 0.487, 19.334], [4.285, 6.055, 23.983], [9.776, 6.247, 20.037], [2.533, 3.47, 22.883], [4.183, 7.398, 20.286], [9.532, 8.721, 22.883], [4.442, 5.683, 19.297], [6.036, 4.909, 24.407], [7.584, 1.874, 20.376], [0.984, 7.356, 20.18], [7.781, 7.309, 22.399], [0.785, 6.056, 23.983], [0.78, 7.308, 22.399], [9.533, 7.351, 24.356], [8.395, 8.278, 18.467], [2.767, 9.922, 17.741], [6.035, 10.16, 24.406], [2.646, 4.622, 19.187], [1.659, 8.755, 16.516], [0.962, 9.037, 18.915], [9.536, 8.648, 20.75], [2.53, 7.35, 24.358], [4.156, 8.256, 18.187], [2.532, 8.72, 22.884], [7.785, 6.056, 23.982], [4.278, 7.308, 22.4], [6.041, 8.128, 20.686], [0.783, 0.807, 23.981], [0.783, 9.834, 22.593], [0.563, 2.205, 20.279], [6.061, 3.267, 20.777], [2.63, 8.533, 20.792], [2.293, 1.171, 16.518], [0.779, 2.058, 22.397], [6.138, 6.494, 17.641], [5.963, 3.916, 16.716], [9.176, 4.601, 19.122], [7.921, 7.382, 20.251], [9.533, 10.159, 24.406], [4.276, 2.058, 22.397], [5.995, 4.522, 18.604], [0.785, 4.585, 22.593], [2.534, 10.158, 24.407], [2.473, 3.06, 20.684], [6.03, 2.101, 24.352], [0.604, 3.802, 19.038], [1.608, 6.888, 16.432], [2.536, 4.908, 24.408], [4.283, 0.807, 23.981], [9.53, 2.101, 24.352], [4.283, 4.584, 22.593], [6.031, 7.35, 24.354], [9.533, 3.472, 22.881], [0.853, 1.275, 18.516], [7.784, 0.807, 23.979], [4.282, 9.834, 22.593], [9.384, 0.83, 20.172], [2.009, 3.524, 14.353], [6.032, 8.722, 22.882], [4.395, 1.844, 20.231], [7.778, 2.06, 22.396], [6.074, 0.739, 20.07], [9.694, 9.831, 18.885], [9.534, 4.91, 24.406], [7.403, 5.515, 19.784], [7.784, 4.587, 22.591], [2.293, 3.885, 17.124], [4.565, 2.097, 14.943], [5.26, 8.57, 14.109], [5.724, 7.915, 15.693], [3.647, 8.119, 13.685], [8.142, 7.044, 16.552], [4.308, 3.268, 18.828], [5.574, 10.28, 13.772], [1.608, 6.364, 18.403], [10.265, 2.9, 16.34], [3.984, 4.097, 15.492], [3.469, 0.814, 15.138], [1.214, 2.438, 17.168], [7.119, 0.551, 13.435], [10.395, 0.239, 14.863], [4.056, 9.999, 16.144], [10.263, 6.34, 16.021], [10.578, 4.486, 14.77], [8.51, 4.908, 17.322], [3.704, 6.329, 16.42], [7.088, 2.16, 12.784], [3.801, 4.627, 13.259], [7.889, 2.8, 16.448]]}, "run_times": ["melt and quench of 2 cells with the learned potential PET-MAD, 64 runs (166 atoms): 2,104 to 4,694 s each on 4 vCPUs (AMD EPYC, Intel Xeon).", "r²SCAN relaxation in VASP, 128 runs (166 atoms): 551 to 18,823 s each on 16 vCPUs (AMD EPYC, Intel Xeon).", "HSE06 single point in VASP, 4 runs (166 atoms): 1,430 to 2,333 s each on 16 vCPUs (AMD EPYC, Intel Xeon)."]}